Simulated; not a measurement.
{"formula": "La2Al3Ge4", "space_group": "Cmce", "property": "plasma frequency and Fermi velocity", "method": {"name": "r²SCAN", "program": "The DFT code and BoltzTraP2 26.3.1", "known_error": "In our tests on 28 metals, its plasma frequencies missed the measured ones by 13% in the median and were mostly too high, most of all in the magnets Fe and FeSn, at 1.7 and 2.6 times the measured."}, "notes": ["BoltzTraP2 interpolated the bands from 268 irreducible k-points. The sums over the Fermi surface are at 300 K, without spin–orbit coupling. The plasma frequency is Drude's, unscreened. All electrons are taken to have one mean free path λ, which isn't calculated. Correlations that make electrons heavier are left out."], "values": {"plasma_frequency_eV": 3.16, "rms_fermi_velocity_1e5_m_per_s": 5.02, "resistivity_times_mean_free_path_1e-16_ohm_m2": 29.0, "lowest_plasma_frequency_eV": 1.89, "highest_plasma_frequency_eV": 4.56, "resistivity_times_mean_free_path_along_best_axis_1e-16_ohm_m2": 17.6, "resistivity_times_mean_free_path_along_worst_axis_1e-16_ohm_m2": 53.0}, "structure": {"cell": {"a": 6.177, "b": 15.17, "c": 8.002}, "sites": [["La", "8f", 0, 0.1136, 0.4169], ["Al", "4a", 0, 0, 0], ["Al", "8e", 0.25, 0.2843, 0.25], ["Ge", "8e", 0.25, 0.4505, 0.25], ["Ge", "8f", 0, 0.1878, 0.053]], "relaxed_in": "r²SCAN", "starting_structure": "a calculated one from the Materials Project"}, "ground_state": {"method": "r²SCAN", "program": "dft", "energy_above_hull_meV_per_atom": 41, "magnetic_order": "none"}, "notes_on_the_results": {"notes": ["The plasma frequency is 4.56 eV along a, 2.37 along c and 1.89 along b, with a root mean square of 3.16. On their own k-mesh, these sums have 0.32 states per eV and atom at the Fermi level.", "The resistivity times λ is 17.6 × 10⁻¹⁶ Ω m² along a, 36.2 along c and 53.0 along b, with a harmonic mean of 29.0."]}, "run_times": {"this_property": ["r²SCAN single point with band energies, 5 runs (18 atoms, 120 k-points): from 16 s (bands at 50 k-points) to 43 s (bands at 320 k-points) on 16 vCPUs (AMD EPYC), summing to 2.6 min.", "BoltzTraP2, band interpolation and Boltzmann transport, 3 runs (18 atoms): from 3 s (6 bands, 50 irreducible k-points) to 3 s (7 bands, 268 irreducible k-points) on 4 vCPUs (AMD EPYC), summing to 9 s.", "Together these used 42 vCPU-minutes."]}}